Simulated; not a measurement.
{"property": "hyperfine couplings of a paramagnetic defect, as ESR and ENDOR would see them", "host": "α-Al₂O₃", "formula": "Al2O3", "defect": "C on a site of O next to Y on a site of Al", "symbol": "C_O–Y_Al", "charge": 1, "spin_S": "1/2", "method": "Every coupling is calculated by DFT, and not measured, in the plane-wave PAW program VASP 6.6.1 (a patched build), with the tensors as in Szász, Hornos, Marsman and Gali (Phys. Rev. B 88, 075202). Each is under its method's name: the screened hybrid HSE06; DD-PBE0, an unscreened hybrid with a share of 1/ε∞ = 0.322 of exact exchange (with ε∞ from r²SCAN in our DFT code); the meta-GGA r²SCAN; or the GGA PBEsol. With less exact exchange a trapped carrier tends to spread further. The cell has 190 sites, on r²SCAN's lattice from our DFT code, with the Γ point alone, a cutoff of 400 eV and the PAW files Al_GW, C, O and Y_sv. The starting structure and the spin came from an earlier search over sites, shapes and spins, in r²SCAN and HSE06 in our DFT code. HSE06 relaxed it at that spin, aiming at forces under 0.05 eV/Å. Each method was then made self-consistent at that one structure and spin, from HSE06's orbitals. The contact term includes VASP's perturbative term for the core's polarisation at C and O, which VASP finds with a GGA's potential in every method. It leaves out the frozen core's polarisation at Al and Y. The calculation is scalar-relativistic, with no spin–orbit coupling, and so has no g shift and no orbital term. It has no vibrations either. Nuclear spins, moments and abundances are from EasySpin's table, after Stone (IAEA INDC(NDS)-0658 and 0650).", "lab_check": "For nuclei other than transition-metal guests' own, the method passed its check against 73 measured couplings of 45 centres: HSE06's median error in a coupling's size was 7%, with 65 within 30%. DD-PBE0's was 7%, r²SCAN's 10% and PBEsol's 19%. HSE06's median error in 16 measured quadrupole couplings' sizes was 8%, and 58 of 71 centres had the point group of their source's model. Signs weren't checked, and many of the measured values were read from abstracts or from others' tables. Another 8 measured centres have no finished calculation.", "known_error": "In tests in HSE06 on a few centres, the largest coupling of the atom with the most spin changed by up to 7% in a cell twice as large (5 centres, in SiC, AlN, Si₃N₄ and HfO₂), by up to 3% with a higher cutoff and finer grids (9 centres), and by under 1% when relaxed further (10). In the first two of those tests, weaker couplings changed by up to 11% and 6%. All of those were at the Γ point. For five more centres in smaller cells of InGaZnO₄, In₂O₃ and ZnO, three of them at a mean-value point, the higher cutoff and finer grids changed none by over 4%. In narrower gaps the spin reaches further, and the errors are larger: for Se⁺ in Si, in PBEsol, 512 sites on a mesh changed the nearest Si's coupling by about 20%, and a weaker one by over a factor of two. Each PAW file was tested on a few small radicals or free ions, against all-electron X2C in PySCF in the same functional, with the coupling's operator by our own code. Each isotope below has VASP's error in a for the worst test with s-like spin, and for the worst with pure p or d spin, whose a comes from polarisation alone, where there was such a test. Those errors are percentages of the all-electron HSE06 value, and a positive one lies on the side away from zero. With p or d spin, much of r²SCAN's and PBEsol's difference from HSE06 in a is this error in the core's treatment, so b and the atoms' spins compare the functionals more fairly. The field gradients weren't tested in that way. Quadrupole couplings of B, Zn, Ga, Ge and In may be somewhat off. Searching 61 defects again, with three times the random moves, found a lower state at 7 of their 183 stable charges (4%).", "definitions": "Couplings are for H = S·A·I, with the state's whole spin S, and include the sign of the isotope's magnetic moment. The isotropic part a is the contact term. The axial part b is half of the dipolar principal value of largest size, so an axial tensor has a + 2b along its axis and a − b across it. At g = 2, 28.0 MHz splits a line by 1 mT. Vzz is the electric field gradient's principal value of largest size, and η is |Vxx − Vyy|/|Vzz|. In the methods other than HSE06, b and Vzz are from the principal values whose axes lie nearest to HSE06's. An atom's spin is the net spin, in electrons, of all the space that is nearer to it than to any other atom, so a vacancy's is shared among its neighbours. The parts by angular momentum are those within its PAW sphere, which misses much of a diffuse orbital and can take in some of a neighbour's. Places are in Å from the defect's middle. They and the axes are in the Cartesian frame of the primitive cell below. A small v is a vacancy.", "notes": ["The search met a lower state, at this charge or another, in which the host had rearranged further or another defect had formed. That state wasn't taken as a start.", "The quadrupole coupling of Al may be somewhat too small, through its PAW file."], "structure_in_HSE06": {"in_words": "One C lies 0.61 Å from a 4-fold site of O, with 1 O at 1.54 Å, 3 Al at 1.98 to 2.10 Å and 1 Y at 2.49 Å. One Y lies on a 6-fold site of Al, with 6 O at 2.06 to 3.06 Å and 1 C at 2.49 Å. Those two atoms are 2.49 Å apart. Of the host's other atoms, these have drawn apart: O–Al from 1.97 to 2.77 Å.", "atoms_as_element_x_y_z_spin": ["C -0.22 0.74 -0.98 0.70", "Y 0.22 -0.74 0.98 0.04", "O 0.70 0.69 -2.21 0.03", "Al 0.31 2.14 0.32 0.00", "Al 0.05 -1.05 -1.91 0.02", "O 1.12 0.97 1.69 0.00", "O -1.74 -0.93 1.63 0.00", "O 1.25 -2.41 1.66 0.01", "Al -2.24 0.55 -1.48 0.03", "O 1.73 -0.91 -0.63 0.04", "O -0.63 -2.18 -0.63 0.01", "O -1.54 1.86 -2.77 0.06"]}, "spin_on_all_atoms_by_element": {"HSE06": {"Al": 0.07, "C": 0.7, "O": 0.19, "Y": 0.04}, "DD-PBE0": {"Al": 0.06, "C": 0.71, "O": 0.18, "Y": 0.04}, "r²SCAN": {"Al": 0.06, "C": 0.69, "O": 0.2, "Y": 0.04}, "PBEsol": {"Al": 0.07, "C": 0.65, "O": 0.24, "Y": 0.04}}, "isotopes": {"¹³C": {"I": "1/2", "γ/2π_MHz/T": 10.708, "natural_abundance_percent": 1.07, "tests_on_radicals": {"with s-like spin": {"all_electron_a_in_HSE06_MHz": 288, "VASP's_error_percent": {"HSE06": 1, "r²SCAN": 9, "PBEsol": 5}}, "with pure p spin": {"all_electron_a_in_HSE06_MHz": 83.2, "VASP's_error_percent": {"HSE06": 5, "r²SCAN": 40, "PBEsol": 19}}, "VASP's_error_in_b_in_HSE06_percent": 3}}, "⁸⁹Y": {"I": "1/2", "γ/2π_MHz/T": -2.095, "natural_abundance_percent": 100.0, "tests_on_radicals": {"with pure d spin": "none", "with s-like spin": {"all_electron_a_in_HSE06_MHz": -782, "VASP's_error_percent": {"HSE06": 3, "r²SCAN": 4, "PBEsol": 3}}, "VASP's_error_in_b_in_HSE06_percent": 8}}, "²⁷Al": {"I": "5/2", "γ/2π_MHz/T": 11.103, "Q_barn": 0.1466, "natural_abundance_percent": 100.0, "tests_on_radicals": {"with s-like spin": {"all_electron_a_in_HSE06_MHz": 640, "VASP's_error_percent": {"HSE06": -1, "r²SCAN": -5, "PBEsol": 0}}, "with pure p spin": {"all_electron_a_in_HSE06_MHz": -118, "VASP's_error_percent": {"HSE06": 4, "r²SCAN": 11, "PBEsol": -4}}, "VASP's_error_in_b_in_HSE06_percent": 0}}, "¹⁷O": {"I": "5/2", "γ/2π_MHz/T": -5.774, "Q_barn": -0.0256, "natural_abundance_percent": 0.038, "tests_on_radicals": {"with s-like spin": {"all_electron_a_in_HSE06_MHz": -275, "VASP's_error_percent": {"HSE06": 3, "r²SCAN": 15, "PBEsol": 6}}, "with pure p spin": {"all_electron_a_in_HSE06_MHz": -58.8, "VASP's_error_percent": {"HSE06": 5, "r²SCAN": 69, "PBEsol": 19}}, "VASP's_error_in_b_in_HSE06_percent": 2}}}, "about_the_shells": "No symmetry was imposed on the runs. The approximate point group has those of the crystal's operations that keep the nearby atoms within 0.07 Å (0.2 Å in a flexible network, if its bonds match), and the main spins and their couplings within 15%, in HSE06 or on a mesh if one was run. Spins and tensors are averaged over it, since the supercell and its k-point often have less symmetry than the defect. Where they split like nuclei by more than that, the group found is too low. A shell is the nuclei of one element that lie about as far from the defect's middle and whose principal values match within about 5% of the largest, by symmetry or by chance. Its values are their mean, and its place, neighbours and axis are those of one of them. Only the defect's own atoms, those with the most spin and the most strongly coupled are given, and none that lies nearly as close to the defect's image in the next cell. The values are for one frozen structure, whose spin can be gathered on fewer atoms than ESR finds. A real centre that hops or tunnels between like distortions shows their average, and one on another of the host's sites may differ.", "approximate_point_group": "C1", "shells": [{"nucleus": "¹³C", "count": 1, "role": "the defect's own and the one with the most spin in HSE06", "place_Å": "-0.22 0.74 -0.98", "neighbours": "1 O at 1.54 Å, 3 Al at 1.98 to 2.10 Å and 1 Y at 2.49 Å", "spin_on_each_atom": {"HSE06": 0.7, "DD-PBE0": 0.71, "r²SCAN": 0.695, "PBEsol": 0.649}, "spin_in_its_sphere_in_HSE06": {"s": 0.024, "p": 0.381}, "isotropic_a_MHz": {"HSE06": 73.3, "DD-PBE0": 78.1, "r²SCAN": 137, "PBEsol": 58.6}, "core's_part_of_a_in_HSE06_MHz": -79.9, "axial_b_MHz": {"HSE06": 71.1, "DD-PBE0": 71.8, "r²SCAN": 73.3, "PBEsol": 65.2}, "principal_values_in_HSE06_MHz": [215, 3.84, 0.54], "axis_of_b_in_HSE06": "-0.60 0.70 -0.39"}, {"nucleus": "⁸⁹Y", "count": 1, "role": "the defect's own", "place_Å": "0.22 -0.74 0.98", "from_the_nearest_atom_with_the_most_spin_Å": 2.49, "neighbours": "6 O at 2.06 to 3.06 Å and 1 C at 2.49 Å", "spin_on_each_atom": {"HSE06": 0.042, "DD-PBE0": 0.042, "r²SCAN": 0.041, "PBEsol": 0.045}, "spin_in_its_sphere_in_HSE06": {"s": 0.004, "p": 0.025, "d": 0.04, "f": 0.007}, "isotropic_a_MHz": {"HSE06": -23.0, "DD-PBE0": -23.9, "r²SCAN": -22.6, "PBEsol": -19.4}, "axial_b_MHz": {"HSE06": -4.64, "DD-PBE0": -4.68, "r²SCAN": -4.73, "PBEsol": -4.63}, "principal_values_in_HSE06_MHz": [-32.3, -18.7, -18.1], "axis_of_b_in_HSE06": "-0.34 0.67 -0.66"}, {"nucleus": "²⁷Al", "count": 1, "place_Å": "-2.24 0.55 -1.48", "from_the_nearest_atom_with_the_most_spin_Å": 2.1, "neighbours": "5 O at 1.86 to 1.99 Å and 1 C at 2.10 Å", "spin_on_each_atom": {"HSE06": 0.031, "DD-PBE0": 0.032, "r²SCAN": 0.029, "PBEsol": 0.031}, "spin_in_its_sphere_in_HSE06": {"s": 0.005, "p": 0.011, "d": 0.007}, "isotropic_a_MHz": {"HSE06": 38.3, "DD-PBE0": 38.9, "r²SCAN": 34.8, "PBEsol": 39.1}, "axial_b_MHz": {"HSE06": 6.73, "DD-PBE0": 6.83, "r²SCAN": 6.37, "PBEsol": 6.29}, "principal_values_in_HSE06_MHz": [51.8, 31.9, 31.4], "axis_of_b_in_HSE06": "0.93 0.17 0.32", "quadrupole_coupling_eQVzz/h_MHz": {"HSE06": -3.53, "DD-PBE0": -3.53, "r²SCAN": -3.47, "PBEsol": -3.63}, "η_in_HSE06": 0.68}, {"nucleus": "¹⁷O", "count": 1, "place_Å": "-1.54 1.86 -2.77", "from_the_nearest_atom_with_the_most_spin_Å": 2.49, "neighbours": "4 Al at 1.84 to 1.99 Å", "spin_on_each_atom": {"HSE06": 0.059, "DD-PBE0": 0.057, "r²SCAN": 0.062, "PBEsol": 0.07}, "spin_in_its_sphere_in_HSE06": {"s": 0.003, "p": 0.048}, "isotropic_a_MHz": {"HSE06": -22.7, "DD-PBE0": -23.9, "r²SCAN": -25.7, "PBEsol": -18.0}, "core's_part_of_a_in_HSE06_MHz": 8.07, "axial_b_MHz": {"HSE06": -10.3, "DD-PBE0": -9.94, "r²SCAN": -10.8, "PBEsol": -11.5}, "principal_values_in_HSE06_MHz": [-43.2, -12.5, -12.4], "axis_of_b_in_HSE06": "0.33 -0.44 0.83", "quadrupole_coupling_eQVzz/h_MHz": {"HSE06": 2.5, "DD-PBE0": 2.55, "r²SCAN": 2.39, "PBEsol": 2.17}, "η_in_HSE06": 0.27}, {"nucleus": "²⁷Al", "count": 1, "place_Å": "0.31 2.14 0.32", "from_the_nearest_atom_with_the_most_spin_Å": 1.98, "neighbours": "5 O at 1.84 to 1.99 Å and 1 C at 1.98 Å", "spin_on_each_atom": {"HSE06": 0.0, "DD-PBE0": 0.0, "r²SCAN": -0.003, "PBEsol": 0.002}, "spin_in_its_sphere_in_HSE06": {"s": -0.004, "p": -0.004, "d": 0.002}, "isotropic_a_MHz": {"HSE06": -33.7, "DD-PBE0": -35.2, "r²SCAN": -37.5, "PBEsol": -29.3}, "axial_b_MHz": {"HSE06": 0.66, "DD-PBE0": 0.68, "r²SCAN": 0.66, "PBEsol": 0.61}, "principal_values_in_HSE06_MHz": [-35.0, -33.8, -32.4], "quadrupole_coupling_eQVzz/h_MHz": {"HSE06": -10.5, "DD-PBE0": -10.6, "r²SCAN": -10.3, "PBEsol": -10.2}, "η_in_HSE06": 0.53}, {"nucleus": "¹⁷O", "count": 1, "place_Å": "1.73 -0.91 -0.63", "from_the_nearest_atom_with_the_most_spin_Å": 2.57, "neighbours": "3 Al at 1.83 to 2.12 Å and 1 Y at 2.22 Å", "spin_on_each_atom": {"HSE06": 0.045, "DD-PBE0": 0.043, "r²SCAN": 0.046, "PBEsol": 0.052}, "spin_in_its_sphere_in_HSE06": {"s": 0.002, "p": 0.032}, "isotropic_a_MHz": {"HSE06": -16.1, "DD-PBE0": -16.8, "r²SCAN": -19.1, "PBEsol": -13.1}, "core's_part_of_a_in_HSE06_MHz": 5.33, "axial_b_MHz": {"HSE06": -7.12, "DD-PBE0": -6.94, "r²SCAN": -7.49, "PBEsol": -7.99}, "principal_values_in_HSE06_MHz": [-30.3, -9.03, -8.89], "axis_of_b_in_HSE06": "0.85 -0.52 -0.06", "quadrupole_coupling_eQVzz/h_MHz": {"HSE06": 2.78, "DD-PBE0": 2.8, "r²SCAN": 2.68, "PBEsol": 2.57}, "η_in_HSE06": 0.3}, {"nucleus": "²⁷Al", "count": 1, "place_Å": "0.12 1.99 -3.55", "from_the_nearest_atom_with_the_most_spin_Å": 2.88, "neighbours": "6 O at 1.84 to 1.97 Å", "spin_on_each_atom": {"HSE06": 0.006, "DD-PBE0": 0.006, "r²SCAN": 0.006, "PBEsol": 0.007}, "spin_in_its_sphere_in_HSE06": {"s": 0.002, "p": 0.003, "d": 0.001}, "isotropic_a_MHz": {"HSE06": 18.9, "DD-PBE0": 18.2, "r²SCAN": 19.9, "PBEsol": 22.5}, "axial_b_MHz": {"HSE06": 1.76, "DD-PBE0": 1.73, "r²SCAN": 1.78, "PBEsol": 1.87}, "principal_values_in_HSE06_MHz": [22.5, 17.5, 16.8], "axis_of_b_in_HSE06": "0.22 -0.65 0.73", "quadrupole_coupling_eQVzz/h_MHz": {"HSE06": 4.36, "DD-PBE0": 4.4, "r²SCAN": 4.14, "PBEsol": 4.18}, "η_in_HSE06": 0.76}, {"nucleus": "¹⁷O", "count": 1, "place_Å": "0.70 0.69 -2.21", "from_the_nearest_atom_with_the_most_spin_Å": 1.54, "neighbours": "1 C at 1.54 Å and 3 Al at 1.88 to 2.07 Å", "spin_on_each_atom": {"HSE06": 0.035, "DD-PBE0": 0.034, "r²SCAN": 0.039, "PBEsol": 0.036}, "spin_in_its_sphere_in_HSE06": {"p": 0.019}, "isotropic_a_MHz": {"HSE06": -4.08, "DD-PBE0": -4.38, "r²SCAN": -12.5, "PBEsol": -1.0}, "core's_part_of_a_in_HSE06_MHz": 3.71, "axial_b_MHz": {"HSE06": -7.42, "DD-PBE0": -7.44, "r²SCAN": -6.79, "PBEsol": -7.38}, "principal_values_in_HSE06_MHz": [-18.9, 4.73, 1.94], "axis_of_b_in_HSE06": "-0.35 0.79 -0.51", "quadrupole_coupling_eQVzz/h_MHz": {"HSE06": -8.45, "DD-PBE0": -8.52, "r²SCAN": -8.51, "PBEsol": -8.04}, "η_in_HSE06": 0.37}], "agreement_between_methods": {"about": "Each is against HSE06. The overlap is 1 − Σ|s − s′|/Σ(|s| + |s′|) over all atoms, and is 1 where their spins are the same. The counts and the mean are over the shells above that have a principal value of 5 MHz or more in HSE06, and the mean is of the changes' sizes, in the principal value whose axis lies nearest to that of HSE06's largest.", "DD-PBE0": {"overlap_of_the_atoms'_spins": 0.99, "shells_with_the_same_sign_of_a": "8 of 8", "same_strongest_shell": true, "mean_change_in_the_largest_principal_value_percent": 2}, "r²SCAN": {"overlap_of_the_atoms'_spins": 0.99, "shells_with_the_same_sign_of_a": "8 of 8", "same_strongest_shell": true, "mean_change_in_the_largest_principal_value_percent": 15}, "PBEsol": {"overlap_of_the_atoms'_spins": 0.95, "shells_with_the_same_sign_of_a": "8 of 8", "same_strongest_shell": true, "mean_change_in_the_largest_principal_value_percent": 10}}, "host_crystal": {"space_group": "R-3c", "primitive_cell_Å": ["-4.7596 0.0000 0.0000", "2.3798 -4.1219 0.0000", "-2.3798 1.3740 4.3321"], "supercell_matrix": [[-2, -3, -1], [0, 2, -1], [3, 0, -1]], "nearest_image_Å": 12.7}, "run_times": ["a rough start in PBEsol or PBEsol+U, an HSE06 relaxation, and the couplings in HSE06 and then in the three other methods, in VASP (190 atoms): 5,731 s on 16 vCPUs (AMD EPYC)."]}